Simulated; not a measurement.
{"formula": "Zr4SiC2P", "space_group": "P-6m2", "property": "electric field gradients and quadrupole couplings", "method": {"name": "r²SCAN", "program": "dft", "known_error": "In our tests on 74 crystals, 83 quadrupole couplings of various elements lay typically 10% from the measured ones, and within 25% four times in five, though small ones can be far off."}, "notes": ["The gradients are for atoms at rest. Vzz is the tensor's principal value of largest size. A coupling is the size of eQVzz/h, for the isotope's tabulated quadrupole moment Q (Stone, IAEA, INDC(NDS)-0833, 2021). A site's number counts its element's sites in the structure's order."], "caution": "Some of these results are doubtful; see the notes after them.", "structure": {"cell": {"a": 3.404, "c": 12.797}, "sites": [["Zr", "2g", 0, 0, 0.3608], ["Zr", "2h", "1/3", "2/3", 0.1607], ["Si", "1a", 0, 0, 0], ["C", "2i", "2/3", "1/3", 0.2592], ["P", "1d", "1/3", "2/3", 0.5]], "relaxed_in": "r²SCAN", "starting_structure": "a calculated one from the Open Quantum Materials Database"}, "values": {"sites": {"Zr1": {"Vzz_1e21_V_per_m2": -2.27, "asymmetry": 0.0, "Vzz_axis": "along c", "isotope": "91Zr", "quadrupole_coupling_size_MHz": 9.68, "highest_NQR_line_MHz": 2.9}, "Zr2": {"Vzz_1e21_V_per_m2": 0.11, "asymmetry": 0.0, "Vzz_axis": "along c", "isotope": "91Zr", "quadrupole_coupling_size_MHz": 0.483, "highest_NQR_line_MHz": 0.145}, "Si": {"Vzz_1e21_V_per_m2": -8.56, "asymmetry": 0.0}, "C": {"Vzz_1e21_V_per_m2": 0.12, "asymmetry": 0.0}, "P": {"Vzz_1e21_V_per_m2": -0.72, "asymmetry": 0.0}}}, "ground_state": {"method": "r²SCAN", "program": "dft", "energy_above_hull_meV_per_atom": 98, "magnetic_order": "none"}, "notes_on_the_results": {"notes": ["At Zr2, a coarser mesh of k-points changes the gradient by 8%.", "At Si, C and P, a coarser mesh of k-points may change the gradient by up to a quarter, or by 0.04 × 10²¹ V/m² where it is small."]}, "run_times": {"this_property": ["r²SCAN single point with electric field gradients (8 atoms, 4,032 k-points): 16 s on 16 vCPUs (Intel Xeon).", "r²SCAN single point with electric field gradients (8 atoms, 1,805 k-points): 28 s on 4 vCPUs (Intel Xeon).", "Together these used 6.1 vCPU-minutes."]}}